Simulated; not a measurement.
{"formula": "AgGaO(SO4)", "space_group": "C2/c", "property": "elastic stiffness", "method": {"name": "r²SCAN, from the stresses under strains of about 1% with the atoms relaxed, at 0 K", "program": "dft", "known_error": "In our tests of r²SCAN on semiconductors and insulators without moments, the bulk modulus was typically 6% from the measured one (167 crystals), and the shear modulus 4%, mostly too high (57)."}, "notes": ["The constants are the independent ones, in Voigt's notation, with x along a and y in the plane of a and b.", "The first three moduli are a polycrystal's, as Hill's means of Reuss's and Voigt's bounds, and they give the sound speeds and the Debye temperature. The hydrostatic bulk modulus is a single crystal's, in the limit of zero pressure. The minimum conductivity is Cahill's estimate of what vibrations alone would carry in the same solid fully disordered, at high temperature, and isn't the crystal's.", "An elastically stable crystal can still have unstable vibrations.", "The remaining notes are on the crystal's structure and ground state.", "r²SCAN puts Cu's and Ag's filled d levels too high, so such a compound's gap is typically 0.8 to 1.5 eV too narrow, and can close."], "caution": "Some of these results are doubtful; see the notes after them.", "values": {"bulk_modulus_GPa": 93.5, "shear_modulus_GPa": 28.1, "young_modulus_GPa": 76.5, "poisson_ratio": 0.36, "elastically_stable": true, "elastic_constants_GPa": {"C11": 104, "C12": 58.2, "C13": 54.5, "C22": 200, "C23": 85.6, "C33": 213, "C44": 10.6, "C55": 50.6, "C66": 12.2, "C15": -0.6, "C25": -11.1, "C35": -39.7, "C46": 1.6}, "density_g_per_cm3": 5.16, "hydrostatic_bulk_modulus_GPa": 85.5, "bulk_modulus_bounds_GPa": [85.5, 102], "shear_modulus_bounds_GPa": [20.2, 35.9], "universal_anisotropy_index": 4.1, "bulk_over_shear_modulus": 3.33, "young_moduli_along_x_y_z_GPa": [80.4, 151, 140], "linear_compressibilities_along_x_y_z_per_TPa": [7.21, 1.95, 2.53], "longitudinal_sound_speed_km_per_s": 5.04, "transverse_sound_speed_km_per_s": 2.33, "mean_sound_speed_km_per_s": 2.63, "debye_temperature_K": 345, "minimum_lattice_thermal_conductivity_W_per_m_K": 1.1}, "structure": {"cell": {"a": 6.887, "b": 8.817, "c": 6.715, "beta": 113.78}, "sites": [["Ag", "4e", 0, 0.3317, 0.25], ["Ga", "4a", 0, 0, 0], ["S", "4e", 0, 0.6816, 0.25], ["O", "4e", 0, 0.0709, 0.25], ["O", "8f", 0.0926, 0.2205, 0.6299], ["O", "8f", 0.1667, 0.4166, 0.9059]], "relaxed_in": "r²SCAN", "starting_structure": "a calculated one from the Alexandria database"}, "ground_state": {"method": "r²SCAN", "program": "dft", "energy_above_hull_meV_per_atom": 73, "magnetic_order": "none"}, "notes_on_the_results": {"notes": ["The crystal is so anisotropic that its polycrystal's shear modulus, and what follows from that, is only a rough guide."]}, "run_times": {"this_property": ["r²SCAN relaxation in a fixed cell for the elastic constants, 9 runs (16 atoms, 96 k-points): from 7 s (3 steps) to 33 s (7 steps) on 16 vCPUs, summing to 2.6 min."]}}